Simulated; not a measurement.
{"formula": "KB21H18", "space_group": "C2", "property": "electronic permittivity and Born charges", "method": {"name": "HSE06 perturbation theory, with the ions held, on the structure from r²SCAN", "program": "dft", "known_error": "In our tests of HSE06 on 19 crystals without moments, the electronic permittivity was typically 2% from the measured one, and at worst 35% too low."}, "notes": ["The indices and the reflectance, at normal incidence, hold well below the gap and above the vibrations, and the polarisability is by Clausius and Mossotti's relation. A single permittivity is a mean over directions, and the single index and the reflectance follow from the mean electronic permittivity. The principal indices are listed lowest first, and the birefringence is their spread.", "Tensors have x along a and y in the plane of a and b, and a Born tensor is that of the atom at its site's listed position, with a row for each direction of the field. An element's sites are numbered in the structure's order.", "The structure's stability wasn't tested in HSE06.", "The remaining notes are on the crystal's structure and ground state.", "The gap in r²SCAN is typically 20 to 30% too narrow, by our tests."], "values": {"electronic_permittivity": 2.93, "refractive_index": 1.71, "principal_refractive_indices": [1.661, 1.676, 1.799], "birefringence": 0.138, "reflectance_below_the_gap": 0.069, "electronic_polarisability_Å3_per_formula_unit": 35.3, "electronic_permittivity_tensor": [[2.79, 0, 0.12], [0, 2.81, 0], [0.12, 0, 3.21]], "born_charges_e": [{"site": "K1", "mean": 1.39, "tensor": [[1.51, 0, 0.05], [0, 1.05, 0], [0.05, 0, 1.61]]}, {"site": "K2", "mean": 1.43, "tensor": [[1.15, 0, 0.1], [0, 1.52, 0], [0.14, 0, 1.63]]}, {"site": "B1", "mean": 0.42, "tensor": [[0.61, -0.05, -0.17], [-0.11, 0.24, 0.02], [0.23, -0.08, 0.42]]}, {"site": "B2", "mean": 0.11, "tensor": [[0.17, -0.06, 0.21], [-0.06, -0.04, -0.07], [0.14, -0.05, 0.21]]}, {"site": "B3", "mean": -0.06, "tensor": [[0.03, 0.34, 0.13], [0.38, 0.05, 0.1], [0.14, 0.1, -0.26]]}, {"site": "B4", "mean": 0.43, "tensor": [[0.58, -0.08, 0.13], [-0.05, 0.2, -0.06], [-0.26, -0.01, 0.5]]}, {"site": "B5", "mean": -0.06, "tensor": [[-0.23, -0.23, -0.01], [-0.26, 0.35, 0.02], [-0.03, 0.03, -0.31]]}, {"site": "B6", "mean": -0.27, "tensor": [[-0.32, 0.16, 0.06], [0.19, -0.29, -0.06], [0.05, -0.05, -0.19]]}, {"site": "B7", "mean": -0.05, "tensor": [[-0.06, 0.35, -0.1], [0.36, 0.15, -0.14], [-0.07, -0.09, -0.25]]}, {"site": "B8", "mean": 0.15, "tensor": [[-0.04, -0.01, 0.03], [-0.01, 0.04, 0.17], [0.02, 0.07, 0.44]]}, {"site": "B9", "mean": -0.26, "tensor": [[-0.44, -0.11, 0.03], [-0.1, -0.16, 0], [0.04, 0, -0.17]]}, {"site": "B10", "mean": 0.13, "tensor": [[0.04, 0.02, -0.14], [-0.02, -0.05, 0.02], [-0.09, -0.07, 0.41]]}, {"site": "B11", "mean": -0.06, "tensor": [[0.43, 0.15, 0], [0.18, -0.28, 0.02], [-0.03, -0.01, -0.32]]}, {"site": "B12", "mean": 0.13, "tensor": [[-0.02, 0.07, -0.05], [0.08, 0.11, -0.21], [-0.02, -0.13, 0.29]]}, {"site": "B13", "mean": -0.07, "tensor": [[-0.29, -0.15, -0.06], [-0.14, 0.23, 0.3], [-0.06, 0.33, -0.14]]}, {"site": "B14", "mean": 0.42, "tensor": [[0.24, -0.08, 0.08], [-0.16, 0.52, -0.09], [-0.05, 0.23, 0.51]]}, {"site": "B15", "mean": 0.44, "tensor": [[0.41, -0.23, -0.04], [-0.14, 0.44, 0.13], [0.2, -0.14, 0.46]]}, {"site": "B16", "mean": 0.11, "tensor": [[0.05, -0.07, 0.18], [-0.1, -0.01, -0.1], [0.14, -0.04, 0.3]]}, {"site": "B17", "mean": 0.42, "tensor": [[0.26, -0.17, -0.03], [-0.11, 0.58, 0.17], [0.1, -0.24, 0.41]]}, {"site": "B18", "mean": 0.41, "tensor": [[0.34, 0.11, 0.14], [0.25, 0.47, 0.06], [-0.1, -0.22, 0.43]]}, {"site": "B19", "mean": -0.02, "tensor": [[0.38, 0.1, -0.34], [0.1, -0.31, -0.03], [-0.33, -0.04, -0.13]]}, {"site": "B20", "mean": 0.12, "tensor": [[-0.02, 0.11, 0.09], [0.1, 0.17, 0.2], [0.04, 0.12, 0.2]]}, {"site": "B21", "mean": -0.27, "tensor": [[-0.14, 0.07, -0.01], [0.07, -0.47, 0.07], [0, 0.05, -0.19]]}, {"site": "H1", "mean": -0.22, "tensor": [[-0.2, 0.17, -0.09], [0.17, -0.28, 0.08], [-0.1, 0.09, -0.18]]}, {"site": "H2", "mean": -0.19, "tensor": [[-0.28, -0.05, 0.07], [-0.05, -0.08, 0.02], [0.09, 0.02, -0.2]]}, {"site": "H3", "mean": -0.2, "tensor": [[-0.21, -0.08, -0.15], [-0.07, -0.13, -0.09], [-0.15, -0.11, -0.24]]}, {"site": "H4", "mean": -0.15, "tensor": [[-0.22, -0.02, -0.01], [-0.01, -0.06, -0.02], [-0.01, -0.02, -0.17]]}, {"site": "H5", "mean": -0.2, "tensor": [[-0.1, 0.12, -0.02], [0.13, -0.36, 0.02], [-0.02, 0.03, -0.14]]}, {"site": "H6", "mean": -0.19, "tensor": [[-0.16, -0.15, 0.04], [-0.16, -0.27, 0.08], [0.04, 0.07, -0.15]]}, {"site": "H7", "mean": -0.21, "tensor": [[-0.42, -0.08, -0.04], [-0.09, -0.07, -0.02], [-0.05, -0.02, -0.13]]}, {"site": "H8", "mean": -0.23, "tensor": [[-0.15, 0.01, 0.13], [0.03, -0.09, -0.05], [0.14, 0, -0.46]]}, {"site": "H9", "mean": -0.23, "tensor": [[-0.07, -0.02, -0.04], [-0.02, -0.17, -0.16], [-0.03, -0.15, -0.45]]}, {"site": "H10", "mean": -0.22, "tensor": [[-0.11, 0.11, 0.05], [0.11, -0.31, -0.16], [0.07, -0.18, -0.23]]}, {"site": "H11", "mean": -0.22, "tensor": [[-0.21, 0.02, -0.19], [0.03, -0.09, 0.04], [-0.21, 0.02, -0.37]]}, {"site": "H12", "mean": -0.15, "tensor": [[-0.13, 0.08, -0.03], [0.08, -0.17, 0], [-0.03, 0, -0.16]]}, {"site": "H13", "mean": -0.28, "tensor": [[-0.5, -0.04, 0.21], [-0.04, -0.07, 0.02], [0.23, 0.01, -0.25]]}, {"site": "H14", "mean": -0.23, "tensor": [[-0.09, -0.01, 0.01], [-0.01, -0.24, 0.19], [0, 0.21, -0.37]]}, {"site": "H15", "mean": -0.2, "tensor": [[-0.16, -0.09, -0.11], [-0.09, -0.19, -0.13], [-0.11, -0.13, -0.25]]}, {"site": "H16", "mean": -0.15, "tensor": [[-0.1, 0.07, -0.02], [0.09, -0.19, -0.02], [-0.01, -0.03, -0.16]]}, {"site": "H17", "mean": -0.16, "tensor": [[-0.09, 0.05, -0.01], [0.06, -0.21, -0.06], [0, -0.06, -0.18]]}, {"site": "H18", "mean": -0.15, "tensor": [[-0.1, -0.08, 0], [-0.06, -0.2, 0], [-0.01, -0.01, -0.16]]}]}, "structure": {"cell": {"a": 12.555, "b": 7.132, "c": 16.903, "beta": 95.56}, "sites": [["K", "2a", 0, -0.03, 0], ["K", "2b", 0, 0.2034, 0.5], ["B", "4c", 0.0197, 0.7564, 0.7096], ["B", "4c", 0.0359, 0.7834, 0.6093], ["B", "4c", 0.0477, 0.5541, 0.6532], ["B", "4c", 0.0717, 0.6978, 0.8393], ["B", "4c", 0.0984, 0.9474, 0.6796], ["B", "4c", 0.1187, 0.5752, 0.75], ["B", "4c", 0.1231, 0.465, 0.8456], ["B", "4c", 0.1332, 0.6286, 0.5805], ["B", "4c", 0.1513, 0.8218, 0.7663], ["B", "4c", 0.1606, 0.6372, 0.9205], ["B", "4c", 0.1632, 0.0997, 0.1755], ["B", "4c", 0.164, 0.8659, 0.5963], ["B", "4c", 0.1764, 0.8574, 0.8714], ["B", "4c", 0.1863, 0.494, 0.6608], ["B", "4c", 0.2087, 0.3362, 0.1821], ["B", "4c", 0.2104, 0.218, 0.0921], ["B", "4c", 0.2363, 0.4323, 0.791], ["B", "4c", 0.2382, 0.8984, 0.6876], ["B", "4c", 0.2402, 0.1916, 0.3678], ["B", "4c", 0.2425, 0.9818, 0.108], ["B", "4c", 0.2478, 0.1609, 0.2632], ["H", "4c", 0.0192, 0.4369, 0.3597], ["H", "4c", 0.018, 0.7298, 0.15], ["H", "4c", 0.0425, 0.8267, 0.4316], ["H", "4c", 0.0656, 0.7806, 0.2692], ["H", "4c", 0.067, 0.1039, 0.6845], ["H", "4c", 0.0658, 0.3371, 0.8565], ["H", "4c", 0.071, 0.0657, 0.1788], ["H", "4c", 0.1246, 0.629, 0.983], ["H", "4c", 0.1292, 0.5558, 0.5168], ["H", "4c", 0.1576, 0.005, 0.9], ["H", "4c", 0.1495, 0.2735, 0.0388], ["H", "4c", 0.1489, 0.4618, 0.1866], ["H", "4c", 0.1575, 0.1683, 0.3954], ["H", "4c", 0.1835, 0.9703, 0.5445], ["H", "4c", 0.2057, 0.8576, 0.0672], ["H", "4c", 0.1979, 0.5192, 0.3059], ["H", "4c", 0.2153, 0.3404, 0.6489], ["H", "4c", 0.2415, 0.7826, 0.2313]], "relaxed_in": "r²SCAN", "starting_structure": "a measured one from the Crystallography Open Database"}, "ground_state": {"method": "r²SCAN", "program": "dft", "energy_above_hull_meV_per_atom": 0, "magnetic_order": "none"}, "run_times": {"this_property": ["HSE06 single point (80 atoms, 4 k-points): 11 s on 16 vCPUs (AMD EPYC).", "HSE06 DFPT permittivity and Born charges with their ground state (80 atoms, 4 k-points, further k-points of its own for the field's response): 41 s on 32 vCPUs (AMD EPYC).", "Together these used 25 vCPU-minutes."]}}